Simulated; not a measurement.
{"formula": "Hg2Mn3O8", "space_group": "C2/m", "property": "effective masses", "method": {"name": "r²SCAN+U without spin–orbit coupling or phonons, as the bare bands' conductivity masses, averaged over each edge's carriers at 300 K", "program": "The DFT code and BoltzTraP2 26.3.1"}, "notes": ["A carrier's mass is the harmonic mean over directions.", "The distance to the next band is the least at one k-point, among the states within 0.1 eV of the edge.", "Spin–orbit coupling on its heavy atoms can change the masses markedly.", "The moments are held in their order, which a real crystal may have lost at 300 K. Another order, even of nearly the same energy, can halve or double a heavy mass.", "These masses can depend strongly on the U, and with the same U two codes differed by a quarter in one of our tests. Real carriers in such a crystal may hop as small polarons, which are left out.", "The remaining notes are on the crystal's structure and ground state.", "In our tests on oxides, the gap in r²SCAN with a U missed measured ones by 0.5 eV on average, and was about as often too wide as too narrow.", "r²SCAN+U can choose the wrong magnetic order, or give one to a crystal that really has none."], "caution": "Some of these results are doubtful; see the notes after them.", "values": {"electron_mass_mₑ": 1.5, "electron_masses_by_direction_mₑ": {"at 4° from c": 1.3, "along b": 1.5, "at 4° from the normal to the bc plane": 1.9}, "electron_density_of_states_mass_mₑ": 2.2, "effective_density_of_conduction_states_at_300_K_per_cm3": 8.3e+19, "distance_to_the_next_conduction_band_of_its_spin_eV": 0.14, "hole_mass_mₑ": 5.5, "hole_masses_by_direction_mₑ": {"at 7° from a": 4.3, "along b": 4.5, "at 7° from the normal to the ab plane": 11}, "hole_density_of_states_mass_mₑ": 7.7, "effective_density_of_valence_states_at_300_K_per_cm3": 5.4e+20, "distance_to_the_next_valence_band_of_its_spin_eV": 0.04}, "structure": {"cell": {"a": 10.989, "b": 5.832, "c": 4.979, "beta": 107.33}, "sites": [["Hg", "4i", 0.278, 0, 0.8384], ["Mn", "2a", 0, 0, 0], ["Mn", "4h", 0, 0.2569, 0.5], ["O", "4i", 0.0936, 0, 0.3927], ["O", "4i", 0.3998, 0, 0.5528], ["O", "8j", 0.0992, 0.2222, 0.8809]], "relaxed_in": "r²SCAN+U (U = 1.7 eV on Mn)", "starting_structure": "a calculated one, made by putting other elements into a structure from the Materials Project or the Crystallography Open Database and relaxing it with the learned potential PET-OMat"}, "ground_state": {"method": "r²SCAN+U", "program": "dft", "energy_above_hull_meV_per_atom": 0, "magnetic_order": "antiferromagnetic"}, "notes_on_the_results": {"notes": ["The gap of these bands, 1.59 eV, is well under HSE06's, 2.69, but HSE06 can overstate the gaps of such compounds, so either may be the nearer.", "The magnetic cell is twice as large as the crystal's primitive cell. That folds the bands, so the next band can be the same one, brought from another wavevector."], "on_the_method": {"known_error": "We have no test on magnets or on bands as narrow as its holes', whose masses depend strongly on the functional and the U, and whose real carriers often hop as small polarons."}}, "run_times": {"this_property": ["r²SCAN+U single point with band energies, 6 runs (26 atoms, 144 k-points, spin-polarised): from 20 s (bands at 2 k-points) to 2.9 min (bands at 287 k-points) on 16 vCPUs (Intel Xeon), summing to 11 min.", "BoltzTraP2, band interpolation and Boltzmann transport (26 atoms, 14 bands, 551 irreducible k-points): 7 s on 4 vCPUs (AMD EPYC).", "Together these used 3.1 vCPU-hours."]}}